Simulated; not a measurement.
{"formula": "Sr2LaTa3O11", "space_group": "Immm", "property": "surface energy and band edges", "of": {"face": "(0 1 0)", "termination": "half a plane of O, with half a plane of O at 0.15 Å and Sr2LaTa3O3 at 1.50 Å beneath it as cut"}, "method": {"name": "r²SCAN on a slab, with HSE06 for the band edges that are marked so", "program": "dft", "known_error": "In our tests on ten faces, ionisation energies were on average 0.4 eV off in HSE06 and 0.8 in r²SCAN, and up to 1.1 and 1.7 too low (MgO), and seven faces' affinities 0.3 and 0.4 eV off on average, and up to 0.9 and 1.2; the surface energy is untested."}, "notes": ["The band edges are the crystal's own, and leave out the face's states in the gap.", "The cut isn't flat, but goes round some atoms.", "The cut breaks 11.7 La–O (2.72 to 2.85 Å), 9.4 Sr–O (2.49 Å) and 4.7 Ta–O (2.13 Å) bonds per nm², for the two new faces together.", "The slab is bare and stoichiometric. A learned potential (PET-OMat) chose its cut and starting positions, from which r²SCAN relaxed it, with its middle held. A reconstruction may have been missed.", "The values leave out spin–orbit coupling.", "The remaining notes are on the crystal's structure and ground state.", "In a wide-gap oxide of Ti, V, Nb, Ta, Mo or W, the gap in r²SCAN is typically 0 to 15% below the measured edge of absorption, by our tests."], "caution": "Some of these results are doubtful; see the notes after them.", "structure": {"cell": {"a": 3.956, "b": 5.705, "c": 21.598}, "sites": [["Sr", "4i", 0, 0, 0.2962], ["La", "2b", 0, 0.5, 0.5], ["Ta", "2d", 0.5, 0, 0.5], ["Ta", "4i", 0, 0, 0.1356], ["O", "2c", 0.5, 0.5, 0], ["O", "4j", 0.5, 0, 0.1207], ["O", "8l", 0, 0.2366, 0.0596], ["O", "8l", 0, 0.2376, 0.1948]], "relaxed_in": "r²SCAN", "starting_structure": "a calculated one from the Materials Project", "slab": {"atoms": 102, "thickness_A": 17.1, "surface_cell": {"a": 3.96, "b": 21.6, "gamma": 90.0}}}, "values": {"surface_energy_J_per_m2": 1.44, "ionisation_energy_eV": 7.39, "electron_affinity_eV": 3.81, "ionisation_energy_hse06_eV": 8.14, "electron_affinity_hse06_eV": 3.56, "gap_at_face_eV": 2.25, "filled_surface_states_above_valence_top_eV": 0.66, "empty_surface_states_below_conduction_bottom_eV": 0.68, "tensile_surface_stress_averaged_over_directions_N_per_m": 0.6, "outer_atoms_move_out_from_slab_middle_A": {"O": -0.46}}, "ground_state": {"method": "r²SCAN", "program": "dft", "energy_above_hull_meV_per_atom": 24, "magnetic_order": "none"}, "notes_on_the_results": {"notes": ["Relaxing moves Sr atoms by up to 1.5 Å, so the values are of a face that has rearranged, and may no longer end as it was cut.", "The surface stress isn't converged with thickness: a thinner slab gives 1.2 N/m."]}, "run_times": {"this_property": ["The learned potential PET-OMat, first guess at the structure, which DFT may not use (17 atoms): 8 s on 4 vCPUs (Intel Xeon).", "The learned potential PET-OMat, screening and relaxations of candidate slabs, 4 runs: from 2.7 min (at most 128 atoms, 1 face) to 16 min (at most 128 atoms, 13 faces) on 16 vCPUs, summing to 31 min.", "r²SCAN relaxation in a fixed cell (17 atoms, 15 k-points, cell with vacuum, 5 steps): 13 s on 4 vCPUs (AMD EPYC).", "r²SCAN relaxation in a fixed cell, 5 runs (cell with vacuum): from 13 s (34 atoms, 15 k-points, 4 steps) to 1.7 min (153 atoms, 3 k-points, 9 steps) on 16 vCPUs (AMD EPYC), summing to 4.8 min.", "r²SCAN single point, 6 runs: from 11 s (17 atoms, 12 k-points, cell with vacuum) to 52 s (34 atoms, 24 k-points, cell with vacuum) on 4 vCPUs (AMD EPYC), summing to 2.4 min.", "r²SCAN single point, 6 runs (cell with vacuum): from 19 s (68 atoms, 4 k-points) to 81 s (153 atoms, 4 k-points) on 16 vCPUs (AMD EPYC), summing to 3.8 min.", "r²SCAN single point with band energies, 3 runs (cell with vacuum): from 24 s (34 atoms, 24 k-points, bands at 33 k-points) to 2.9 min (153 atoms, 4 k-points, bands at 13 k-points) on 16 vCPUs (AMD EPYC), summing to 4.8 min.", "r²SCAN single point with band energies, 2 runs (17 atoms, bands at 1 k-point): 7 s (25 k-points) and 10 s (36 k-points) on 4 vCPUs (AMD EPYC).", "HSE06 single point with band energies (17 atoms, 25 k-points, bands at 7 k-points): 16 s on 16 vCPUs (AMD EPYC).", "HSE06 single point, 2 runs (cell with vacuum): 68 s (17 atoms, 12 k-points) and 27 min (68 atoms, 4 k-points) on 16 vCPUs (AMD EPYC).", "HSE06 single point (102 atoms, 3 k-points, cell with vacuum): 34 min on 32 vCPUs (AMD EPYC).", "Together these used 38 vCPU-hours.", "These runs were for 3 cuts of its faces together."]}}